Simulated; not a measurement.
{"material": "amorphous SiO₂/largely crystalline HfO₂ with an oxide layer of 50% Al and 50% Ho, at 10.9×10¹⁴ cations/cm²", "family": "thinner and thicker dipole layers between amorphous silica and largely crystalline hafnia", "design": {"dopant": "Al", "codopant": "Ho", "share": 50, "cations": 12}, "added_cations_1e14_per_cm2": {"Al": 5.44, "Ho": 5.44}, "method": "Learned potentials made this structure. NEP89 quenched the two films, and PET-MAD relaxed them, and then, with every mass set to 25 u, melted the middle of the stack at 5000 K, held it at 3200 K for 4.5 ps, cooled it to 1400 K in 9 ps and then to 100 K, and relaxed it. r²SCAN in our DFT code at 500 eV (PAW, Γ point, dipole correction) then relaxed it for up to 12 steps, towards 0.12 eV/Å. Atoms tagged 0 stayed where the potentials put them, and those tagged 2 moved as one body. The undoped stacks' and crystalline oxides' values were calculated beforehand in our DFT code, with the same PAW files. A threshold shift is the vacuum step of a blank, which is the same stack with a layer of HfO₂, less this stack's. The learned potential is poor for open 4f shells, so it melted Y in place of Ho, and only the DFT relaxation tells the two apart. There Ho is trivalent, with its 4f electrons held in the core, so their levels are left out of the gap. The blank's layer has as many cations as this one. What HSE06 adds to the blank is taken from a blank with eight. No cell was tested for whether bonds still join the silica to the hafnia.", "check_against_measurements": "At this dose the method failed its check. With La, Al and Y, mean shifts from the blank were 0.37 V off, where predicting no shift gives 0.29, though the three came out in the measured order. From the stack with no layer, which wasn't the check's zero, they were 0.20 V off. The measured values were interpolated or scaled from other doses, and the other elements and quantities are unchecked at this one. Measured with Al alone, in other stacks: +40 mV for each 10¹⁴/cm² (Suarez-Segovia et al., IEEE Electron Device Letters), and +0.12 V for 0.56 nm of its oxide (Zheng et al., IEEE Transactions on Electron Devices, 2022). No measured shift was compared for Ho.", "limits": "There is no silicon channel, gate metal or fixed charge, and the layer was put at the interface by hand. The potentials have no explicit long-range electrostatics. PET-MAD's energies favour large dipoles more than r²SCAN's do, so it probably exaggerates differences between layers. The slab's free faces can set its gap. The melt's height is fixed by an assumed volume for each oxide, which the added thickness mostly repeats.", "note": "This is one small glass. Its step scatters from glass to glass by 0.6 to 1.2 V, depending on the layer, so only the mean of many is a prediction. A state's shares are as our DFT code divides it among the atoms, and another division would give other shares.", "caution": "Some of these results are doubtful; see the notes after them.", "zero_of_the_shifts": "The blank only adds HfO₂ to HfO₂, which should shift nothing, yet its vacuum step lies 0.41 ± 0.05 V from that of the stack with no layer, for an unknown cause. So the zero of these shifts is unsure by about that much, and those from the blank were mostly more negative than the measured ones. This layer's mean shift is negative from the blank and positive from the stack with no layer, so the calculation doesn't show which way it moves a threshold.", "threshold_shift_of_all_cells_V": {"mean": -0.282, "standard_error": 0.087, "cells": 128, "mean_from_the_stack_with_no_layer": 0.128}, "r2SCAN": {"vacuum_step_hafnia_less_silica_eV": -2.485, "slab_gap_eV": 3.502, "highest_filled_state_shares": {"O": 0.95, "Si": 0.03, "Hf": 0.0, "Ho": 0.02, "Al": 0.0}, "lowest_empty_state_shares": {"O": 0.38, "Si": 0.0, "Hf": 0.61, "Ho": 0.0, "Al": 0.0}, "threshold_shift_V": 0.656, "largest_force_left_eV_per_angstrom": 0.249, "dopants": {"Al": {"effective_coordination_number": 4.06, "oxygen_bond_angstrom": 1.787, "share_of_its_oxygens_on_Si": 0.33, "share_of_its_oxygens_on_Hf": 0.52}, "Ho": {"effective_coordination_number": 5.04, "oxygen_bond_angstrom": 2.258, "share_of_its_oxygens_on_Si": 0.4, "share_of_its_oxygens_on_Hf": 0.3}}, "Si_O_Si_bridges": 41, "oxygens_on_one_Si": 14, "O_O_bonds": 0}, "structure_from_the_learned_potentials": {"cell_angstrom": [10.5, 10.5, 30.0], "elements": "O Si O O O O Si O O O Si O O O Si O O Si O Si O Si O O O Si O Si Si O Si Si O O O O Si O O O O O Si O O O O O Si Si Si Si O O O O O O O O Si O O Si Si Si O O Si O Si O O Hf O Hf Hf Hf Hf O Hf O Hf Hf O O Hf O Hf O Hf O Hf O O Hf O O O Hf O Hf O O O O O O O O O O Hf O O O O O O O O O O O Hf Hf Hf O Hf O O Hf O O O O Hf O Hf O Hf O O O O Ho Ho O O O Al Ho O Al O Ho Al O O Al O O O O Al Al O O O Ho O O O Ho", "tags": "010100001001101001000101011101000010001111011110110101011011111010010011112211221221121212112222111112212221122121222111122212211112121112222121111111111111111111111111111111", "positions_angstrom": [[2.121, 7.28, 5.253], [6.189, 8.569, 10.012], [10.264, 1.556, 7.988], [6.995, 4.287, 13.205], [2.691, 8.242, 7.743], [8.355, 8.876, 6.808], [4.831, 10.38, 6.137], [0.05, 10.174, 6.028], [7.072, 2.112, 11.642], [6.27, 8.581, 8.376], [0.687, 0.964, 6.765], [1.224, 10.423, 11.193], [1.243, 2.339, 9.996], [10.127, 7.461, 5.624], [0.264, 9.648, 12.267], [0.096, 8.623, 8.04], [5.405, 4.219, 6.403], [4.835, 5.943, 10.105], [1.073, 3.748, 7.593], [0.381, 2.865, 8.748], [3.674, 9.359, 5.559], [9.74, 4.646, 10.6], [3.021, 3.514, 5.73], [9.824, 8.655, 11.383], [0.8, 4.905, 5.269], [7.77, 6.169, 19.244], [4.88, 5.889, 13.359], [3.842, 1.948, 13.191], [0.868, 6.426, 5.837], [5.758, 5.0, 11.046], [1.425, 3.586, 6.018], [3.498, 0.993, 8.36], [4.831, 1.484, 5.663], [4.603, 10.494, 7.729], [6.042, 10.042, 10.569], [6.742, 6.724, 6.646], [9.913, 8.779, 6.578], [4.023, 2.496, 7.962], [3.321, 0.867, 9.954], [1.712, 6.16, 12.579], [8.505, 2.262, 13.883], [9.189, 6.131, 10.496], [6.857, 8.356, 6.89], [3.304, 5.519, 10.456], [1.052, 8.884, 13.41], [9.61, 3.74, 9.283], [8.851, 6.839, 13.004], [1.055, 6.288, 7.456], [1.868, 6.038, 10.964], [8.79, 7.401, 11.493], [1.317, 7.613, 8.346], [8.605, 0.595, 13.896], [0.813, 2.128, 5.615], [9.923, 0.346, 12.991], [2.126, 0.716, 7.507], [4.718, 0.75, 12.677], [2.354, 4.494, 14.937], [6.137, 9.443, 5.894], [9.24, 3.792, 11.908], [1.432, 7.221, 9.925], [2.046, 1.252, 10.884], [0.858, 4.732, 10.86], [2.75, 4.656, 18.994], [5.452, 5.758, 7.016], [7.921, 3.056, 12.586], [3.242, 7.932, 6.225], [4.287, 6.706, 6.41], [7.42, 7.862, 10.799], [4.372, 2.923, 6.419], [5.309, 5.519, 8.623], [5.47, 4.653, 12.597], [8.767, 0.333, 15.495], [4.434, 2.252, 20.898], [9.384, 8.595, 17.206], [2.572, 3.532, 22.726], [4.322, 4.946, 23.212], [4.315, 6.032, 19.082], [0.862, 0.644, 18.636], [4.322, 10.193, 23.225], [6.076, 6.058, 22.931], [6.073, 8.945, 20.616], [9.571, 3.528, 22.73], [0.822, 4.943, 23.212], [2.543, 8.566, 20.597], [6.279, 6.904, 15.441], [2.572, 0.806, 22.929], [9.342, 3.526, 20.658], [4.321, 8.819, 24.697], [0.782, 5.835, 19.122], [7.818, 3.57, 24.684], [4.285, 0.975, 19.309], [5.978, 1.521, 16.204], [9.573, 2.277, 24.313], [2.571, 8.78, 22.742], [4.318, 3.574, 24.682], [0.823, 10.192, 23.225], [0.733, 1.894, 17.143], [7.766, 7.439, 20.333], [9.102, 5.141, 19.288], [2.77, 8.622, 17.169], [4.259, 9.963, 21.123], [7.824, 4.944, 23.215], [0.821, 6.378, 24.742], [0.864, 7.298, 20.88], [4.322, 1.135, 24.742], [6.069, 3.534, 22.728], [6.069, 8.781, 22.742], [0.793, 4.444, 20.854], [7.731, 4.675, 21.22], [0.822, 1.134, 24.743], [0.825, 3.572, 24.682], [2.443, 7.195, 18.848], [2.572, 7.525, 24.321], [4.339, 4.809, 20.999], [7.827, 6.378, 24.745], [9.572, 0.801, 22.934], [6.074, 0.806, 22.931], [7.708, 6.967, 17.818], [0.838, 9.437, 17.171], [7.919, 10.01, 21.019], [5.894, 10.246, 19.159], [9.573, 6.056, 22.927], [9.57, 8.777, 22.74], [4.322, 6.379, 24.741], [6.085, 3.524, 20.552], [7.82, 10.191, 23.227], [6.072, 2.282, 24.312], [7.331, 9.28, 16.961], [2.735, 3.442, 20.658], [7.688, 2.241, 20.559], [0.858, 9.864, 20.98], [2.573, 2.282, 24.311], [4.522, 7.531, 20.402], [2.571, 6.058, 22.926], [10.092, 7.488, 18.74], [4.069, 9.694, 16.203], [9.743, 8.571, 20.572], [7.822, 1.132, 24.747], [9.574, 7.524, 24.321], [0.822, 8.819, 24.697], [6.074, 7.527, 24.322], [6.309, 5.355, 19.263], [7.817, 8.818, 24.698], [2.731, 9.868, 18.977], [4.75, 7.369, 17.585], [1.083, 4.01, 13.324], [8.027, 5.819, 14.78], [2.385, 2.042, 12.315], [0.548, 4.643, 17.563], [10.011, 4.546, 14.731], [6.295, 0.527, 11.962], [4.196, 5.981, 15.334], [3.589, 1.556, 17.48], [7.403, 0.525, 16.641], [3.463, 1.809, 14.761], [9.501, 3.253, 16.561], [6.012, 3.234, 17.054], [8.141, 1.467, 17.908], [2.419, 7.256, 15.802], [6.372, 7.78, 16.909], [5.637, 2.702, 18.748], [10.022, 1.833, 19.794], [2.227, 1.823, 19.679], [4.944, 7.537, 10.32], [8.399, 0.871, 19.593], [4.304, 0.892, 16.007], [9.503, 9.962, 19.005], [7.48, 4.026, 16.441], [7.33, 10.4, 13.244], [2.448, 3.44, 16.872], [4.508, 3.38, 12.843], [4.6, 4.358, 16.83], [9.517, 7.381, 15.716], [0.75, 7.092, 14.387]]}, "structure_after_r2SCAN": {"cell_angstrom": [10.5, 10.5, 30.0], "elements": "O Si O O O O Si O O O Si O O O Si O O Si O Si O Si O O O Si O Si Si O Si Si O O O O Si O O O O O Si O O O O O Si Si Si Si O O O O O O O O Si O O Si Si Si O O Si O Si O O Hf O Hf Hf Hf Hf O Hf O Hf Hf O O Hf O Hf O Hf O Hf O O Hf O O O Hf O Hf O O O O O O O O O O Hf O O O O O O O O O O O Hf Hf Hf O Hf O O Hf O O O O Hf O Hf O Hf O O O O Ho Ho O O O Al Ho O Al O Ho Al O O Al O O O O Al Al O O O Ho O O O Ho", "tags": "010100001001101001000101011101000010001111011110110101011011111010010011112211221221121212112222111112212221122121222111122212211112121112222121111111111111111111111111111111", "positions_angstrom": [[2.121, 7.28, 5.253], [6.272, 8.659, 9.999], [10.264, 1.556, 7.988], [7.216, 4.312, 13.148], [2.691, 8.242, 7.743], [8.355, 8.876, 6.808], [4.831, 10.38, 6.137], [0.05, 10.174, 6.028], [7.346, 2.15, 11.629], [6.27, 8.581, 8.376], [0.687, 0.964, 6.765], [1.379, 10.466, 11.324], [1.219, 2.304, 9.988], [10.127, 7.461, 5.624], [0.394, 9.627, 12.316], [0.096, 8.623, 8.04], [5.405, 4.219, 6.403], [4.946, 6.05, 10.1], [1.073, 3.748, 7.593], [0.381, 2.865, 8.748], [3.674, 9.359, 5.559], [9.903, 4.712, 10.564], [3.021, 3.514, 5.73], [9.946, 8.75, 11.327], [0.8, 4.905, 5.269], [7.708, 6.89, 19.066], [5.481, 6.014, 13.522], [3.939, 2.25, 13.033], [0.868, 6.426, 5.837], [5.984, 5.214, 11.025], [1.425, 3.586, 6.018], [3.498, 0.993, 8.36], [4.831, 1.484, 5.663], [4.603, 10.494, 7.729], [6.16, 10.104, 10.646], [6.742, 6.724, 6.646], [9.913, 8.779, 6.578], [4.023, 2.496, 7.962], [3.364, 0.883, 9.954], [1.702, 6.23, 12.548], [8.77, 2.368, 13.882], [9.373, 6.2, 10.475], [6.857, 8.356, 6.89], [3.45, 5.626, 10.565], [1.135, 8.784, 13.42], [9.643, 3.773, 9.296], [8.779, 7.012, 12.891], [1.055, 6.288, 7.456], [1.965, 6.104, 10.952], [8.902, 7.508, 11.381], [1.317, 7.613, 8.346], [8.768, 0.702, 13.93], [0.813, 2.128, 5.615], [10.062, 0.305, 13.086], [2.126, 0.716, 7.507], [4.88, 1.041, 12.695], [2.284, 5.08, 14.857], [6.137, 9.443, 5.894], [9.485, 3.876, 11.918], [1.508, 7.266, 9.919], [2.103, 1.301, 10.876], [1.028, 4.758, 10.759], [2.745, 5.388, 18.773], [5.452, 5.758, 7.016], [8.17, 3.122, 12.567], [3.242, 7.932, 6.225], [4.287, 6.706, 6.41], [7.581, 7.94, 10.601], [4.372, 2.923, 6.419], [5.309, 5.519, 8.623], [5.75, 4.784, 12.551], [8.879, 0.526, 15.558], [4.378, 3.047, 20.691], [9.296, 9.248, 16.878], [2.519, 4.361, 22.498], [4.269, 5.776, 22.984], [4.248, 6.818, 18.988], [0.83, 1.324, 18.408], [4.268, 11.023, 22.997], [6.023, 6.888, 22.703], [6.031, 9.726, 20.394], [9.518, 4.358, 22.502], [0.768, 5.773, 22.984], [2.473, 9.353, 20.401], [6.188, 7.613, 15.296], [2.518, 1.636, 22.701], [9.305, 4.304, 20.434], [4.268, 9.649, 24.469], [0.726, 6.618, 18.922], [7.765, 4.4, 24.456], [4.232, 1.718, 19.125], [5.981, 2.116, 16.002], [9.52, 3.107, 24.086], [2.518, 9.61, 22.514], [4.265, 4.404, 24.454], [0.77, 11.021, 22.997], [0.717, 2.605, 16.937], [7.707, 8.199, 20.119], [9.051, 5.869, 19.049], [2.689, 9.261, 16.966], [4.213, 10.785, 20.905], [7.771, 5.773, 22.987], [0.768, 7.208, 24.514], [0.793, 8.098, 20.715], [4.269, 1.964, 24.514], [6.016, 4.363, 22.5], [6.016, 9.611, 22.514], [0.749, 5.237, 20.632], [7.69, 5.478, 20.986], [0.769, 1.963, 24.515], [0.772, 4.402, 24.454], [2.394, 7.939, 18.736], [2.519, 8.354, 24.093], [4.274, 5.596, 20.813], [7.774, 7.207, 24.517], [9.518, 1.63, 22.706], [6.021, 1.636, 22.703], [7.659, 7.631, 17.624], [0.807, 10.105, 16.986], [7.868, 10.807, 20.787], [5.836, 11.006, 18.94], [9.52, 6.886, 22.699], [9.517, 9.607, 22.512], [4.269, 7.209, 24.513], [6.041, 4.286, 20.324], [7.767, 11.021, 22.999], [6.019, 3.111, 24.084], [7.205, 9.932, 16.905], [2.68, 4.199, 20.437], [7.658, 3.027, 20.322], [0.808, 10.672, 20.731], [2.52, 3.112, 24.083], [4.466, 8.334, 20.276], [2.518, 6.888, 22.698], [10.05, 8.246, 18.551], [3.993, 10.303, 15.993], [9.68, 9.351, 20.328], [7.769, 1.962, 24.519], [9.52, 8.354, 24.093], [0.769, 9.649, 24.469], [6.021, 8.356, 24.095], [6.235, 6.094, 19.08], [7.764, 9.648, 24.47], [2.696, 10.596, 18.761], [4.716, 8.051, 17.473], [1.145, 4.204, 13.282], [7.727, 6.278, 14.585], [2.493, 2.24, 12.186], [0.547, 5.418, 17.361], [10.029, 4.929, 14.609], [6.441, 0.645, 11.998], [4.232, 6.552, 15.174], [3.58, 2.219, 17.27], [7.39, 1.13, 16.504], [3.437, 2.325, 14.567], [9.512, 4.008, 16.512], [5.999, 3.839, 16.83], [8.11, 2.209, 17.662], [2.406, 7.701, 15.825], [6.3, 8.446, 16.768], [5.607, 3.414, 18.546], [9.988, 2.633, 19.536], [2.182, 2.597, 19.426], [5.036, 7.638, 10.358], [8.389, 1.655, 19.357], [4.292, 1.49, 15.839], [9.459, 10.73, 18.776], [7.444, 4.668, 16.243], [7.42, 10.571, 13.361], [2.447, 4.124, 16.791], [4.591, 3.676, 12.643], [4.592, 4.924, 16.534], [9.453, 7.846, 15.583], [0.742, 7.054, 14.539]]}, "notes_on_the_results": {"known_limit": "Where our DFT code holds a lanthanide's 4f shell in the core, it uses pslibrary's PAW files with an added f projector. That projector was set by agreement with VASP, so a repeat in VASP isn't wholly independent. "}, "run_times": ["melt and quench of 2 cells with the learned potential PET-MAD, 64 runs (174 atoms): 2,247 to 5,195 s each on 4 vCPUs (AMD EPYC, Intel Xeon).", "r²SCAN relaxation in our DFT code, 128 runs (174 atoms): 154 to 872 s each on 16 vCPUs (AMD EPYC, Intel Xeon).", "HSE06 single point in our DFT code, 4 runs (174 atoms): 819 to 1,365 s each on 16 vCPUs (AMD EPYC, Intel Xeon)."]}